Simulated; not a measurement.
{"formula": "Y2WO6", "space_group": "P2_12_12_1", "property": "effective masses", "method": {"name": "r²SCAN without spin–orbit coupling or phonons, as the bare bands' conductivity masses, averaged over each edge's carriers at 300 K", "program": "The DFT code and BoltzTraP2 26.3.1"}, "notes": ["A carrier's mass is the harmonic mean over directions.", "The distance to the next band is the least at one k-point, among the states within 0.1 eV of the edge.", "Spin–orbit coupling on its heavy atoms can change the masses markedly.", "Coordinates of k are in the reciprocal axes of the conventional cell.", "The remaining notes are on the crystal's structure and ground state.", "A real form can lie above another if it is made at high pressure or temperature. DFT can also misrank two forms, as r²SCAN puts rutile above anatase, and hcp Co above bcc.", "In a wide-gap oxide of Ti, V, Nb, Ta, Mo or W, the gap in r²SCAN is typically 0 to 15% below the measured edge of absorption, by our tests."], "caution": "Some of these results are doubtful; see the notes after them.", "structure": {"cell": {"a": 5.231, "b": 8.58, "c": 20.807}, "sites": [["Y", "4a", 0.0083, 0.2478, 0.3006], ["Y", "4a", 0.0397, 0.7447, 0.932], ["Y", "4a", 0.0426, 0.0859, 0.0652], ["Y", "4a", 0.0886, 0.1041, 0.8347], ["W", "4a", 0.0142, 0.4773, 0.811], ["W", "4a", 0.0674, 0.4812, 0.0569], ["O", "4a", 0.1228, 0.8266, 0.6331], ["O", "4a", 0.1025, 0.8171, 0.4014], ["O", "4a", 0.179, 0.6218, 0.753], ["O", "4a", 0.1786, 0.1092, 0.3804], ["O", "4a", 0.1851, 0.0456, 0.502], ["O", "4a", 0.2074, 0.4517, 0.6212], ["O", "4a", 0.2139, 0.3793, 0.5025], ["O", "4a", 0.2081, 0.1263, 0.6407], ["O", "4a", 0.2262, 0.3181, 0.7784], ["O", "4a", 0.2407, 0.3249, 0.016], ["O", "4a", 0.2279, 0.4455, 0.3711], ["O", "4a", 0.2456, 0.0283, 0.2503]], "relaxed_in": "r²SCAN", "starting_structure": "a measured one from the Crystallography Open Database"}, "values": {"electron_mass_mₑ": 4.4, "electron_masses_by_direction_mₑ": {"along a": 3.0, "along b": 3.3, "along c": 27}, "electron_density_of_states_mass_mₑ": 4.5, "effective_density_of_conduction_states_at_300_K_per_cm3": 2.4e+20, "conduction_bottom_at": "Γ", "distance_to_the_next_conduction_band_eV": 0.0, "hole_mass_mₑ": 6.3, "hole_masses_by_direction_mₑ": {"along a": 2.9, "along b": 15, "along c": 17}, "hole_density_of_states_mass_mₑ": 7.2, "effective_density_of_valence_states_at_300_K_per_cm3": 4.8e+20, "valence_top_at": "zone-boundary point k = (0, 0.5, 0.5)", "distance_to_the_next_valence_band_eV": 0.0}, "ground_state": {"method": "r²SCAN", "program": "dft", "energy_above_hull_meV_per_atom": 25, "magnetic_order": "none"}, "notes_on_the_results": {"notes": ["Two bands meet at the valence top.", "With spin–orbit coupling the conduction bottom is at a point near k = (0, 0, 0.17), so the electrons' masses may differ from these.", "The remaining notes are on the crystal's structure and ground state.", "The crystal lies 25 meV per atom above another structure of this formula, one from the Materials Project in space group P2/c."], "on_the_method": {"known_error": "We have no test on bands as narrow as its electrons' and holes', whose masses depend strongly on the functional, and whose real carriers often hop as small polarons."}}, "run_times": {"this_property": ["r²SCAN single point with band energies, 8 runs (72 atoms, 12 k-points): from 32 s (bands at 2 k-points) to 4.7 min (bands at 160 k-points) on 16 vCPUs (AMD EPYC), summing to 23 min.", "BoltzTraP2, band interpolation and Boltzmann transport (72 atoms, 36 bands, 109 irreducible k-points): 8 s on 4 vCPUs (AMD EPYC).", "Together these used 6.0 vCPU-hours."]}}